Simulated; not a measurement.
{"material": "Ag on ZnSe(110)", "family": "semiconductors under one contact", "design": {"semiconductor": "ZnSe", "face": "(110)", "contact": "Ag"}, "name": "Ag on ZnSe(110)", "semiconductor": "ZnSe", "semiconductor_face": "(110)", "contact": "Ag", "contact_structure": "fcc", "contact_space_group": "Fm-3m", "spin": "none, so any magnetic order is left out", "terminating_element": null, "segregated_element": null, "method": "Periodic cells of alternating semiconductor and contact, each with two interfaces and its own orientation of the contact, which takes the strain. The learned potential PET-MAD chose each cell's endings and arrangement. Our DFT code then relaxed all but the semiconductor's middle in r²SCAN (PAW, 480 eV). A barrier joins r²SCAN's Fermi level to the bulk's HSE06 band edges through the electrostatic potential in that middle, with spin–orbit coupling in the valence edge. It and the interface energy are means of the cell's two interfaces. The interface energy is against the bulk semiconductor and the strained contact, whose strain energy is the learned potential's, at the chemical potentials given, and against the pure element for any added atoms. A relaxation has settled once its forces are under 0.12 eV/Å and the next step promises under 0.03 eV, or once they are under 0.35 eV/Å and two steps have gained under 0.03 eV.", "check_against_measurements": {"summary": "The calculated electron barriers were compared with 84 published values, for cleanly laid metals and a few silicides on 16 semiconductors, and their difference between two semiconductors under one contact was 0.42 eV off (root mean square), or 0.38 eV without two partly finished cases. Diamond, SiC, GaN and ZnO were then set aside, as their barriers had been 0.6 to 1.2 eV off in separate checks of changing the contact, and on the other eleven it was 0.30 eV off, against 0.58 eV for predicting none, with barriers that were 0.16 eV too low on average, and nearly 0.4 eV on ZnS, ZnTe and CdTe. The difference between two contacts on one III–V crystal was worse than predicting none, and so was that between two nitrides or other such compounds on Si or Ge. On Ge, counting a later comparison, six of the seven contacts that were calculated under 0.35 eV measure 0.49 to 0.60. The ordered alloys, InAs, GaSb, AlSb, AlP, BP, BAs, BeTe, CdSe, the polar faces of CdS, compound contacts on any of these but Si and Ge, hole barriers, interface energies and the effect of changing the face are unchecked.", "properties": {"electron barrier": {"bar": "missed, with an error in a change of 0.42 eV, against a bar of 0.40 and 1.50 for predicting no change, once two partly finished cases are counted", "least_change_taken_as_resolved": "0.45 eV"}}, "failed": {"a barrier's change between two contacts on one III–V crystal": "an error in a change of 0.22 eV, against a bar of 0.40 and 0.17 for predicting no change", "a barrier's change between two nitrides or other such compounds on Si or Ge": "an error in a change of 0.36 eV, against a bar of 0.40 and 0.26 for predicting no change"}}, "notes": ["every interface is clean and at 0 K; the search lets the outer 3 to 4 Å of each crystal mix, which for a reactive metal can take up most or all of the contact, as that may be only 11 Å thick", "the search is short and can miss the lowest arrangement, and the barriers have no image lowering or band bending", "VASP supplied the band edges' small steps from the k-mesh to the true extrema, and the spin–orbit shift", "the k-mesh is shifted to leave out the zone's centre, so states at a band's very edge aren't sampled; a negative barrier means that the Fermi level lies in the band, and its size is rough"], "caution": "Some of these results are doubtful; see the notes after them.", "electron_barrier_eV": 1.09, "hole_barrier_eV": 1.2, "hse06_band_gap_eV": 2.29, "interface_energy_J_per_m2": 0.81, "values_are": "means over the cells", "cells_without_a_result": 0, "barrier_standard_error_eV": 0.07, "barrier_standard_error_is": "from the 0.14 eV by which such a contact's cells usually scatter", "chemical_potentials_against_the_elements_eV": {"Zn": -0.85, "Se": -0.85, "Ag": 0.0}, "cells": [{"contact_face": "(110)", "contact_strains_percent": [-2.4, -2.4], "area_angstrom2": 45.4, "formula": "Ag40Se28Zn24", "electron_barrier_eV": 1.13, "hole_barrier_eV": 1.16, "interface_energy_J_per_m2": 0.74, "k_mesh": [4, 4, 1], "largest_force_eV_per_angstrom": 0.019, "relaxation_settled": true, "thickest_mixed_layer_angstrom": 0.1, "contact_atoms": 40, "contact_atoms_over_3.6_angstrom_from_the_semiconductors": 24, "structure_from_the_learned_potential": {"lattice_angstrom": [[4.007, 5.667, 0.0], [-4.007, 5.667, 0.0], [-1.992, -0.006, 41.424]], "species": ["Ag", "Ag", "Ag", "Ag", "Ag", "Ag", "Ag", "Ag", "Ag", "Ag", "Ag", "Ag", "Se", "Se", "Ag", "Ag", "Se", "Se", "Zn", "Zn", "Zn", "Zn", "Se", "Se", "Se", "Se", "Zn", "Zn", "Se", "Se", "Zn", "Zn", "Se", "Se", "Zn", "Zn", "Se", "Se", "Zn", "Zn", "Se", "Se", "Zn", "Zn", "Se", "Se", "Zn", "Zn", "Se", "Se", "Zn", "Zn", "Se", "Se", "Zn", "Zn", "Zn", "Zn", "Se", "Se", "Zn", "Zn", "Se", "Se", "Ag", "Ag", "Se", "Se", "Ag", "Ag", "Ag", "Ag", "Ag", "Ag", "Ag", "Ag", "Ag", "Ag", "Ag", "Ag", "Ag", "Ag", "Ag", "Ag", "Ag", "Ag", "Ag", "Ag", "Ag", "Ag", "Ag", "Ag"], "cartesian_positions_angstrom": [[-2.014, 3.248, -16.715], [1.992, 3.248, -16.714], [1.992, 6.096, -16.709], [-2.015, 6.096, -16.709], [-0.011, 10.346, -15.291], [-0.012, 4.679, -15.291], [-0.011, 7.505, -15.188], [-0.012, 1.838, -15.186], [1.994, 3.256, -13.728], [-2.015, 3.256, -13.726], [-2.015, 6.094, -13.676], [1.988, 6.094, -13.674], [-0.01, 10.33, -12.244], [-0.01, 4.66, -12.243], [-0.011, 1.941, -12.138], [-0.014, 7.61, -12.136], [1.999, 7.151, -10.078], [-2.007, 7.15, -10.077], [-0.003, 11.357, -9.927], [-0.002, 5.69, -9.927], [2.004, 8.484, -8.035], [-2.003, 8.484, -8.035], [-0.0, 4.232, -8.001], [-0.0, 9.9, -8.001], [-2.004, 7.084, -6.011], [2.004, 7.084, -6.011], [0.0, 0.0, -6.011], [0.0, 5.667, -6.011], [0.0, 9.918, -4.007], [0.0, 4.25, -4.007], [-2.004, 8.501, -4.007], [-2.004, 2.834, -4.007], [-2.004, 7.084, -2.004], [2.004, 7.084, -2.004], [0.0, 0.0, -2.004], [0.0, 5.667, -2.004], [0.0, 9.918, 0.0], [0.0, 4.25, 0.0], [-2.004, 8.501, 0.0], [-2.004, 2.834, 0.0], [-2.004, 7.084, 2.004], [2.004, 7.084, 2.004], [0.0, 0.0, 2.004], [0.0, 5.667, 2.004], [0.0, 9.918, 4.007], [0.0, 4.25, 4.007], [2.004, 2.834, 4.007], [-2.004, 2.834, 4.007], [-2.004, 7.084, 6.011], [2.004, 7.084, 6.011], [0.0, 0.0, 6.011], [0.0, 5.667, 6.011], [0.002, 9.922, 8.018], [0.002, 4.254, 8.018], [2.006, 8.508, 8.01], [-2.001, 8.508, 8.009], [0.004, 11.321, 10.038], [0.004, 5.654, 10.038], [2.006, 7.069, 10.004], [-2.001, 7.07, 10.004], [2.009, 8.53, 11.927], [-1.998, 8.53, 11.927], [0.004, 9.988, 12.079], [0.003, 4.321, 12.08], [-2.01, 4.782, 14.134], [2.001, 4.781, 14.136], [2.005, 7.501, 14.244], [-2.003, 7.504, 14.245], [-0.005, 3.263, 15.677], [-0.002, 8.93, 15.678], [-0.004, 6.092, 15.726], [-0.002, 0.425, 15.728], [2.001, 4.674, 17.19], [-2.005, 4.674, 17.191], [2.001, 7.514, 17.29], [-2.005, 7.514, 17.29], [-0.001, 3.262, 18.71], [-0.002, 8.93, 18.711], [-0.001, 0.415, 18.717], [-0.001, 6.082, 18.717], [2.003, 4.667, 20.216], [2.003, 7.503, 20.22], [-2.004, 4.667, 20.216], [-2.005, 7.502, 20.22], [-0.0, 6.083, 21.712], [-0.0, 8.916, 21.714], [-0.0, 0.416, 21.712], [-0.0, 3.249, 21.714], [-2.004, 7.497, 23.21], [2.003, 4.665, 23.207], [2.004, 7.497, 23.21], [-2.004, 4.665, 23.207]]}, "structure_relaxed_in_r2scan": {"lattice_angstrom": [[4.007, 5.667, 0.0], [-4.007, 5.667, 0.0], [-1.988, -0.004, 41.386]], "species": ["Ag", "Ag", "Ag", "Ag", "Ag", "Ag", "Ag", "Ag", "Ag", "Ag", "Ag", "Ag", "Se", "Se", "Ag", "Ag", "Se", "Se", "Zn", "Zn", "Zn", "Zn", "Se", "Se", "Se", "Se", "Zn", "Zn", "Se", "Se", "Zn", "Zn", "Se", "Se", "Zn", "Zn", "Se", "Se", "Zn", "Zn", "Se", "Se", "Zn", "Zn", "Se", "Se", "Zn", "Zn", "Se", "Se", "Zn", "Zn", "Se", "Se", "Zn", "Zn", "Zn", "Zn", "Se", "Se", "Zn", "Zn", "Se", "Se", "Ag", "Ag", "Se", "Se", "Ag", "Ag", "Ag", "Ag", "Ag", "Ag", "Ag", "Ag", "Ag", "Ag", "Ag", "Ag", "Ag", "Ag", "Ag", "Ag", "Ag", "Ag", "Ag", "Ag", "Ag", "Ag", "Ag", "Ag"], "cartesian_positions_angstrom": [[-2.02, 3.247, -16.724], [1.987, 3.247, -16.724], [1.987, 6.106, -16.725], [-2.02, 6.106, -16.725], [-0.016, 10.35, -15.299], [-0.016, 4.683, -15.299], [-0.016, 7.508, -15.178], [-0.017, 1.84, -15.178], [1.987, 3.263, -13.74], [-2.02, 3.263, -13.738], [-2.019, 6.103, -13.689], [1.987, 6.103, -13.689], [-0.013, 10.341, -12.244], [-0.013, 4.672, -12.244], [-0.016, 1.948, -12.123], [-0.017, 7.616, -12.122], [1.996, 7.13, -10.052], [-2.011, 7.129, -10.052], [-0.007, 11.332, -9.936], [-0.007, 5.664, -9.936], [2.0, 8.479, -8.036], [-2.007, 8.479, -8.036], [-0.004, 4.228, -7.999], [-0.004, 9.896, -7.999], [-2.004, 7.084, -6.011], [2.004, 7.084, -6.011], [0.0, 0.0, -6.011], [0.0, 5.667, -6.011], [0.0, 9.918, -4.007], [0.0, 4.25, -4.007], [-2.004, 8.501, -4.007], [-2.004, 2.834, -4.007], [-2.004, 7.084, -2.004], [2.004, 7.084, -2.004], [0.0, 0.0, -2.004], [0.0, 5.667, -2.004], [0.0, 9.918, 0.0], [0.0, 4.25, 0.0], [-2.004, 8.501, 0.0], [-2.004, 2.834, 0.0], [-2.004, 7.084, 2.004], [2.004, 7.084, 2.004], [0.0, 0.0, 2.004], [0.0, 5.667, 2.004], [0.0, 9.918, 4.007], [0.0, 4.25, 4.007], [2.004, 2.834, 4.007], [-2.004, 2.834, 4.007], [-2.004, 7.084, 6.011], [2.004, 7.084, 6.011], [0.0, 0.0, 6.011], [0.0, 5.667, 6.011], [0.002, 9.918, 8.015], [0.002, 4.251, 8.015], [2.006, 8.503, 8.01], [-2.002, 8.503, 8.01], [0.004, 11.316, 10.039], [0.003, 5.649, 10.039], [2.007, 7.065, 10.002], [-2.0, 7.066, 10.002], [2.008, 8.504, 11.938], [-2.0, 8.505, 11.938], [0.004, 9.969, 12.056], [0.004, 4.302, 12.056], [-2.006, 4.791, 14.125], [2.002, 4.79, 14.126], [2.005, 7.514, 14.247], [-2.002, 7.516, 14.247], [-0.002, 3.276, 15.693], [-0.001, 8.943, 15.694], [-0.002, 6.103, 15.744], [-0.001, 0.436, 15.744], [2.002, 4.678, 17.184], [-2.005, 4.679, 17.184], [2.002, 7.521, 17.306], [-2.005, 7.521, 17.306], [-0.001, 3.274, 18.733], [-0.001, 8.942, 18.733], [-0.001, 0.415, 18.732], [-0.001, 6.082, 18.732], [2.003, 4.675, 20.246], [2.003, 7.509, 20.22], [-2.004, 4.675, 20.246], [-2.004, 7.509, 20.22], [-0.0, 6.089, 21.698], [-0.0, 8.923, 21.699], [-0.0, 0.422, 21.698], [-0.0, 3.256, 21.699], [-2.004, 7.505, 23.15], [2.003, 4.672, 23.176], [2.004, 7.505, 23.15], [-2.004, 4.672, 23.176]]}}, {"contact_face": "(100)", "contact_strains_percent": [3.5, -2.4], "area_angstrom2": 68.1, "formula": "Ag60Se39Zn35", "electron_barrier_eV": 1.15, "hole_barrier_eV": 1.14, "interface_energy_J_per_m2": 0.8, "k_mesh": [6, 2, 1], "largest_force_eV_per_angstrom": 0.039, "relaxation_settled": true, "thickest_mixed_layer_angstrom": 0.1, "contact_atoms": 60, "contact_atoms_over_3.6_angstrom_from_the_semiconductors": 40, "structure_from_the_learned_potential": {"lattice_angstrom": [[0.0, 5.667, 0.0], [-12.022, 0.0, 0.0], [-1.242, 2.776, 40.794]], "species": ["Ag", "Ag", "Ag", "Ag", "Ag", "Ag", "Ag", "Ag", "Ag", "Ag", "Ag", "Ag", "Ag", "Ag", "Ag", "Ag", "Se", "Ag", "Ag", "Se", "Se", "Zn", "Zn", "Se", "Se", "Se", "Zn", "Zn", "Zn", "Zn", "Zn", "Se", "Se", "Se", "Se", "Se", "Se", "Zn", "Zn", "Zn", "Se", "Se", "Se", "Zn", "Zn", "Zn", "Se", "Se", "Se", "Zn", "Zn", "Zn", "Se", "Se", "Se", "Zn", "Zn", "Zn", "Se", "Se", "Se", "Zn", "Zn", "Zn", "Se", "Se", "Se", "Zn", "Zn", "Zn", "Se", "Se", "Se", "Zn", "Zn", "Zn", "Se", "Se", "Se", "Zn", "Zn", "Zn", "Zn", "Zn", "Se", "Zn", "Se", "Se", "Zn", "Se", "Se", "Ag", "Ag", "Se", "Ag", "Ag", "Ag", "Ag", "Ag", "Ag", "Ag", "Ag", "Ag", "Ag", "Ag", "Ag", "Ag", "Ag", "Ag", "Ag", "Ag", "Ag", "Ag", "Ag", "Ag", "Ag", "Ag", "Ag", "Ag", "Ag", "Ag", "Ag", "Ag", "Ag", "Ag", "Ag", "Ag", "Ag", "Ag", "Ag", "Ag", "Ag", "Ag", "Ag"], "cartesian_positions_angstrom": [[-4.021, 4.695, -16.396], [-1.032, 4.67, -16.363], [-7.016, 4.669, -16.351], [-10.036, 4.653, -16.338], [-4.02, 1.845, -16.355], [-10.036, 1.776, -16.313], [-1.059, 1.811, -16.279], [-6.986, 1.814, -16.264], [-11.504, 3.196, -14.387], [-8.584, 3.191, -14.374], [-2.535, 3.284, -14.342], [-5.508, 3.283, -14.325], [-8.538, 0.399, -14.232], [-5.522, 0.466, -14.245], [-2.508, 0.471, -14.236], [-11.538, 0.407, -14.228], [-4.013, 4.694, -12.52], [-7.01, 2.008, -12.358], [-1.051, 2.047, -12.346], [-8.007, 4.525, -12.037], [-12.015, 4.528, -12.035], [-10.012, 3.299, -11.596], [-4.011, 5.602, -10.159], [-5.946, 1.426, -10.044], [-2.069, 1.417, -10.035], [-10.018, 1.481, -9.99], [-7.945, 5.783, -9.866], [-0.065, 5.78, -9.866], [-5.98, 2.823, -8.035], [-2.035, 2.824, -8.034], [-10.017, 2.86, -7.968], [-4.009, 4.264, -8.069], [-8.006, 4.237, -7.997], [-0.009, 4.235, -7.995], [-2.004, 1.417, -6.011], [-10.018, 1.417, -6.011], [-6.011, 1.417, -6.011], [0.0, 0.0, -6.011], [-8.014, 0.0, -6.011], [-4.007, 0.0, -6.011], [0.0, 4.25, -4.007], [-8.014, 4.25, -4.007], [-4.007, 4.25, -4.007], [-10.018, 2.834, -4.007], [-6.011, 2.834, -4.007], [-2.004, 2.834, -4.007], [-10.018, 1.417, -2.004], [-6.011, 1.417, -2.004], [-2.004, 1.417, -2.004], [-8.014, 0.0, -2.004], [-4.007, 0.0, -2.004], [0.0, 0.0, -2.004], [-8.014, 4.25, 0.0], [-4.007, 4.25, 0.0], [0.0, 4.25, 0.0], [-6.011, 2.834, 0.0], [-2.004, 2.834, 0.0], [-10.018, 2.834, 0.0], [-6.011, 1.417, 2.004], [-2.004, 1.417, 2.004], [-10.018, 1.417, 2.004], [-4.007, 0.0, 2.004], [0.0, 0.0, 2.004], [-8.014, 0.0, 2.004], [-4.007, 4.25, 4.007], [0.0, 4.25, 4.007], [-8.014, 4.25, 4.007], [-2.004, 2.834, 4.007], [-10.018, 2.834, 4.007], [-6.011, 2.834, 4.007], [-2.004, 1.417, 6.011], [-10.018, 1.417, 6.011], [-6.011, 1.417, 6.011], [0.0, 0.0, 6.011], [-8.014, 0.0, 6.011], [-4.007, 0.0, 6.011], [-3.988, 4.236, 7.999], [-8.035, 4.208, 7.998], [-12.0, 4.282, 8.054], [-1.958, 2.852, 7.991], [-6.01, 2.849, 8.003], [-10.031, 2.789, 8.052], [-4.051, 5.773, 9.882], [-8.118, 5.629, 9.946], [-6.101, 1.386, 9.959], [-11.948, 5.747, 10.046], [-1.988, 1.464, 10.026], [-10.0, 1.503, 10.13], [-1.957, 3.265, 11.641], [-3.995, 4.472, 11.994], [-11.914, 4.378, 12.139], [-8.218, 1.963, 12.193], [-5.245, 2.069, 12.322], [-8.104, 4.692, 12.352], [-9.796, 0.385, 14.147], [-9.887, 3.211, 14.15], [-0.76, 0.315, 14.163], [-3.727, 0.369, 14.194], [-6.692, 0.434, 14.217], [-0.822, 3.091, 14.305], [-6.764, 3.254, 14.34], [-3.712, 3.159, 14.379], [-11.25, 1.74, 16.216], [-8.332, 1.802, 16.237], [-5.277, 1.771, 16.264], [-2.223, 1.712, 16.272], [-11.262, 4.595, 16.282], [-8.317, 4.642, 16.298], [-2.235, 4.594, 16.317], [-5.27, 4.634, 16.321], [-0.725, 0.339, 18.335], [-9.787, 0.364, 18.344], [-6.795, 0.382, 18.316], [-3.758, 0.36, 18.326], [-0.726, 3.157, 18.324], [-9.79, 3.183, 18.345], [-6.789, 3.197, 18.309], [-3.758, 3.173, 18.314], [-11.274, 4.593, 20.395], [-8.274, 4.61, 20.362], [-5.272, 4.613, 20.342], [-2.251, 4.593, 20.346], [-11.273, 1.757, 20.41], [-8.279, 1.776, 20.379], [-5.273, 1.78, 20.36], [-2.246, 1.762, 20.363], [-9.761, 3.187, 22.432], [-6.774, 3.206, 22.396], [-3.757, 3.202, 22.383], [-0.768, 3.183, 22.425], [-9.761, 0.332, 22.443], [-6.775, 0.357, 22.399], [-3.754, 0.354, 22.387], [-0.769, 0.329, 22.434]]}, "structure_relaxed_in_r2scan": {"lattice_angstrom": [[0.0, 5.667, 0.0], [-12.022, 0.0, 0.0], [-1.234, 2.777, 40.794]], "species": ["Ag", "Ag", "Ag", "Ag", "Ag", "Ag", "Ag", "Ag", "Ag", "Ag", "Ag", "Ag", "Ag", "Ag", "Ag", "Ag", "Se", "Ag", "Ag", "Se", "Se", "Zn", "Zn", "Se", "Se", "Se", "Zn", "Zn", "Zn", "Zn", "Zn", "Se", "Se", "Se", "Se", "Se", "Se", "Zn", "Zn", "Zn", "Se", "Se", "Se", "Zn", "Zn", "Zn", "Se", "Se", "Se", "Zn", "Zn", "Zn", "Se", "Se", "Se", "Zn", "Zn", "Zn", "Se", "Se", "Se", "Zn", "Zn", "Zn", "Se", "Se", "Se", "Zn", "Zn", "Zn", "Se", "Se", "Se", "Zn", "Zn", "Zn", "Se", "Se", "Se", "Zn", "Zn", "Zn", "Zn", "Zn", "Se", "Zn", "Se", "Se", "Zn", "Se", "Se", "Ag", "Ag", "Se", "Ag", "Ag", "Ag", "Ag", "Ag", "Ag", "Ag", "Ag", "Ag", "Ag", "Ag", "Ag", "Ag", "Ag", "Ag", "Ag", "Ag", "Ag", "Ag", "Ag", "Ag", "Ag", "Ag", "Ag", "Ag", "Ag", "Ag", "Ag", "Ag", "Ag", "Ag", "Ag", "Ag", "Ag", "Ag", "Ag", "Ag", "Ag", "Ag", "Ag"], "cartesian_positions_angstrom": [[-4.023, 4.695, -16.398], [-1.03, 4.666, -16.35], [-7.018, 4.666, -16.335], [-10.037, 4.642, -16.33], [-4.024, 1.841, -16.363], [-10.04, 1.765, -16.299], [-1.059, 1.805, -16.295], [-6.985, 1.807, -16.274], [-11.513, 3.186, -14.384], [-8.57, 3.182, -14.375], [-2.544, 3.284, -14.368], [-5.491, 3.28, -14.351], [-8.519, 0.383, -14.232], [-5.508, 0.456, -14.255], [-2.518, 0.458, -14.259], [-11.559, 0.386, -14.235], [-4.01, 4.696, -12.512], [-6.958, 2.022, -12.369], [-1.095, 2.049, -12.365], [-8.001, 4.51, -12.008], [-12.023, 4.508, -12.005], [-10.012, 3.341, -11.54], [-4.008, 5.6, -10.179], [-5.953, 1.427, -10.042], [-2.061, 1.422, -10.035], [-10.017, 1.478, -9.993], [-7.946, 5.768, -9.861], [-0.067, 5.766, -9.862], [-5.974, 2.824, -8.04], [-2.042, 2.826, -8.039], [-10.018, 2.858, -7.971], [-4.008, 4.274, -8.072], [-8.005, 4.234, -7.984], [-0.01, 4.234, -7.983], [-2.004, 1.417, -6.011], [-10.018, 1.417, -6.011], [-6.011, 1.417, -6.011], [0.0, 0.0, -6.011], [-8.014, 0.0, -6.011], [-4.007, 0.0, -6.011], [0.0, 4.25, -4.007], [-8.014, 4.25, -4.007], [-4.007, 4.25, -4.007], [-10.018, 2.834, -4.007], [-6.011, 2.834, -4.007], [-2.004, 2.834, -4.007], [-10.018, 1.417, -2.004], [-6.011, 1.417, -2.004], [-2.004, 1.417, -2.004], [-8.014, 0.0, -2.004], [-4.007, 0.0, -2.004], [0.0, 0.0, -2.004], [-8.014, 4.25, 0.0], [-4.007, 4.25, 0.0], [0.0, 4.25, 0.0], [-6.011, 2.834, 0.0], [-2.004, 2.834, 0.0], [-10.018, 2.834, 0.0], [-6.011, 1.417, 2.004], [-2.004, 1.417, 2.004], [-10.018, 1.417, 2.004], [-4.007, 0.0, 2.004], [0.0, 0.0, 2.004], [-8.014, 0.0, 2.004], [-4.007, 4.25, 4.007], [0.0, 4.25, 4.007], [-8.014, 4.25, 4.007], [-2.004, 2.834, 4.007], [-10.018, 2.834, 4.007], [-6.011, 2.834, 4.007], [-2.004, 1.417, 6.011], [-10.018, 1.417, 6.011], [-6.011, 1.417, 6.011], [0.0, 0.0, 6.011], [-8.014, 0.0, 6.011], [-4.007, 0.0, 6.011], [-3.986, 4.24, 7.991], [-8.029, 4.215, 7.992], [-11.997, 4.288, 8.047], [-1.954, 2.855, 7.992], [-6.008, 2.85, 8.012], [-10.027, 2.792, 8.056], [-4.049, 5.76, 9.89], [-8.111, 5.614, 9.959], [-6.093, 1.389, 9.965], [-11.951, 5.748, 10.051], [-1.989, 1.471, 10.023], [-9.992, 1.502, 10.116], [-1.931, 3.298, 11.609], [-3.985, 4.452, 11.98], [-11.904, 4.396, 12.126], [-8.271, 1.993, 12.19], [-5.287, 2.078, 12.338], [-8.116, 4.701, 12.317], [-9.787, 0.386, 14.173], [-9.879, 3.219, 14.207], [-0.748, 0.29, 14.183], [-3.747, 0.351, 14.203], [-6.722, 0.43, 14.213], [-0.806, 3.074, 14.304], [-6.788, 3.26, 14.351], [-3.721, 3.142, 14.384], [-11.252, 1.73, 16.242], [-8.337, 1.8, 16.25], [-5.295, 1.765, 16.261], [-2.222, 1.7, 16.269], [-11.272, 4.59, 16.282], [-8.319, 4.646, 16.298], [-2.238, 4.579, 16.307], [-5.27, 4.631, 16.312], [-0.745, 0.33, 18.336], [-9.79, 0.355, 18.346], [-6.789, 0.373, 18.315], [-3.753, 0.351, 18.324], [-0.743, 3.157, 18.326], [-9.792, 3.188, 18.34], [-6.786, 3.2, 18.309], [-3.756, 3.172, 18.314], [-11.276, 4.592, 20.395], [-8.276, 4.608, 20.375], [-5.273, 4.61, 20.357], [-2.248, 4.591, 20.366], [-11.277, 1.754, 20.394], [-8.276, 1.774, 20.366], [-5.272, 1.776, 20.356], [-2.25, 1.761, 20.362], [-9.772, 3.178, 22.435], [-6.78, 3.199, 22.399], [-3.748, 3.193, 22.387], [-0.75, 3.174, 22.427], [-9.77, 0.333, 22.444], [-6.78, 0.361, 22.405], [-3.746, 0.356, 22.394], [-0.753, 0.33, 22.436]]}}, {"contact_face": "(110)", "contact_strains_percent": [-2.4, -2.4], "area_angstrom2": 68.1, "formula": "Ag54Se39Zn36", "electron_barrier_eV": 1.17, "hole_barrier_eV": 1.12, "interface_energy_J_per_m2": 0.87, "rough_electron_barriers_at_the_semiconductors_upper_and_lower_faces_from_the_field_in_its_middle_eV": [1.07, 1.27], "k_mesh": [4, 4, 1], "largest_force_eV_per_angstrom": 0.033, "relaxation_settled": true, "thickest_mixed_layer_angstrom": 0.0, "contact_atoms": 54, "contact_atoms_over_3.6_angstrom_from_the_semiconductors": 35, "structure_from_the_learned_potential": {"lattice_angstrom": [[4.007, 5.667, 0.0], [-8.015, 5.667, 0.0], [1.422, -1.811, 39.017]], "species": ["Ag", "Ag", "Ag", "Ag", "Ag", "Ag", "Ag", "Ag", "Ag", "Ag", "Ag", "Ag", "Ag", "Ag", "Ag", "Ag", "Se", "Se", "Zn", "Se", "Se", "Se", "Zn", "Se", "Zn", "Zn", "Zn", "Zn", "Zn", "Se", "Se", "Se", "Se", "Se", "Se", "Zn", "Zn", "Zn", "Se", "Se", "Se", "Zn", "Zn", "Zn", "Se", "Se", "Se", "Zn", "Zn", "Zn", "Se", "Se", "Se", "Zn", "Zn", "Zn", "Se", "Se", "Se", "Zn", "Zn", "Zn", "Se", "Se", "Se", "Zn", "Zn", "Zn", "Se", "Se", "Se", "Zn", "Zn", "Zn", "Se", "Se", "Se", "Zn", "Zn", "Zn", "Zn", "Zn", "Zn", "Se", "Se", "Se", "Se", "Zn", "Zn", "Se", "Se", "Ag", "Ag", "Ag", "Ag", "Ag", "Ag", "Ag", "Ag", "Ag", "Ag", "Ag", "Ag", "Ag", "Ag", "Ag", "Ag", "Ag", "Ag", "Ag", "Ag", "Ag", "Ag", "Ag", "Ag", "Ag", "Ag", "Ag", "Ag", "Ag", "Ag", "Ag", "Ag", "Ag", "Ag", "Ag", "Ag", "Ag", "Ag"], "cartesian_positions_angstrom": [[-4.442, 10.348, -15.833], [0.912, 3.68, -15.822], [-5.787, 5.623, -15.789], [-3.07, 6.555, -15.754], [-0.407, 7.43, -15.684], [-1.755, 2.648, -15.673], [-5.114, 7.991, -14.38], [-3.766, 4.168, -14.386], [-1.073, 5.07, -14.308], [0.236, 1.412, -14.199], [-2.464, 8.936, -14.222], [1.668, 5.893, -14.05], [-3.112, 6.578, -12.812], [-5.82, 5.785, -12.786], [-0.469, 7.401, -12.766], [-1.799, 2.668, -12.594], [-4.229, 10.245, -12.371], [0.137, 4.394, -12.006], [-6.02, 8.503, -11.958], [-3.991, 4.199, -11.724], [-2.001, 7.137, -10.138], [2.001, 7.119, -10.101], [-4.086, 11.335, -10.077], [-6.016, 7.078, -9.966], [-0.001, 5.732, -9.918], [-3.928, 5.741, -9.781], [-1.984, 2.784, -8.059], [-2.016, 8.477, -8.062], [-6.016, 8.545, -7.972], [-3.999, 9.924, -8.061], [-0.015, 4.244, -7.993], [-4.002, 4.196, -7.938], [-2.004, 7.084, -6.011], [-6.011, 7.084, -6.011], [-2.004, 1.417, -6.011], [-4.007, 5.667, -6.011], [-8.014, 5.667, -6.011], [0.0, 5.667, -6.011], [-4.007, 4.25, -4.007], [-4.007, 9.918, -4.007], [0.0, 4.25, -4.007], [-2.004, 8.501, -4.007], [-6.011, 8.501, -4.007], [-2.004, 2.834, -4.007], [-2.004, 7.084, -2.004], [-6.011, 7.084, -2.004], [-2.004, 1.417, -2.004], [-4.007, 5.667, -2.004], [-8.014, 5.667, -2.004], [0.0, 5.667, -2.004], [-4.007, 4.25, 0.0], [-4.007, 9.918, 0.0], [0.0, 4.25, 0.0], [-2.004, 8.501, 0.0], [-6.011, 8.501, 0.0], [-2.004, 2.834, 0.0], [-2.004, 7.084, 2.004], [-6.011, 7.084, 2.004], [-2.004, 1.417, 2.004], [-4.007, 5.667, 2.004], [-8.014, 5.667, 2.004], [0.0, 5.667, 2.004], [-4.007, 4.25, 4.007], [-4.007, 9.918, 4.007], [0.0, 4.25, 4.007], [-2.004, 8.501, 4.007], [-6.011, 8.501, 4.007], [-2.004, 2.834, 4.007], [-2.004, 7.084, 6.011], [-6.011, 7.084, 6.011], [-2.004, 1.417, 6.011], [-4.007, 5.667, 6.011], [-8.014, 5.667, 6.011], [0.0, 5.667, 6.011], [-4.008, 4.217, 7.971], [-3.989, 9.918, 8.018], [-0.025, 4.256, 8.032], [-6.022, 8.537, 7.991], [-2.008, 8.488, 8.005], [-1.994, 2.781, 8.068], [-4.056, 5.714, 9.868], [-4.032, 11.41, 9.952], [0.067, 5.649, 10.054], [-6.012, 7.151, 10.036], [-2.015, 7.044, 10.029], [2.006, 7.091, 10.105], [-3.974, 4.06, 11.718], [-2.136, 8.696, 11.81], [-5.935, 8.658, 11.996], [-4.017, 10.191, 12.103], [0.026, 4.291, 12.112], [-2.006, 2.397, 12.662], [-3.726, 6.356, 12.924], [1.02, 5.724, 14.145], [-0.243, 0.821, 14.179], [-1.657, 4.766, 14.278], [-4.348, 3.748, 14.345], [-3.037, 8.559, 14.375], [-5.698, 7.572, 14.412], [-2.281, 2.286, 15.644], [-1.002, 7.081, 15.739], [0.332, 3.3, 15.738], [-3.647, 6.131, 15.811], [-6.332, 5.188, 15.845], [2.974, 4.297, 15.844], [-1.661, 4.676, 17.227], [0.978, 5.682, 17.232], [-4.311, 3.722, 17.243], [-0.327, 0.969, 17.265], [-3.005, 8.503, 17.303], [-5.671, 7.575, 17.31], [-3.664, 6.107, 18.753], [0.327, 3.321, 18.777], [-6.336, 5.197, 18.782], [-1.001, 7.049, 18.775], [-2.334, 2.336, 18.769], [-5.02, 9.954, 18.797], [-4.335, 3.751, 20.244], [-0.341, 0.949, 20.28], [-3.005, 8.498, 20.236], [-1.668, 4.699, 20.272], [0.991, 5.66, 20.302], [-5.68, 7.568, 20.24], [-0.994, 7.087, 21.798], [-5.03, 9.909, 21.79], [-3.66, 6.141, 21.708], [-2.335, 2.339, 21.799], [0.317, 3.273, 21.793], [-6.352, 5.198, 21.728]]}, "structure_relaxed_in_r2scan": {"lattice_angstrom": [[4.007, 5.667, 0.0], [-8.015, 5.667, 0.0], [1.419, -1.811, 38.996]], "species": ["Ag", "Ag", "Ag", "Ag", "Ag", "Ag", "Ag", "Ag", "Ag", "Ag", "Ag", "Ag", "Ag", "Ag", "Ag", "Ag", "Se", "Se", "Zn", "Se", "Se", "Se", "Zn", "Se", "Zn", "Zn", "Zn", "Zn", "Zn", "Se", "Se", "Se", "Se", "Se", "Se", "Zn", "Zn", "Zn", "Se", "Se", "Se", "Zn", "Zn", "Zn", "Se", "Se", "Se", "Zn", "Zn", "Zn", "Se", "Se", "Se", "Zn", "Zn", "Zn", "Se", "Se", "Se", "Zn", "Zn", "Zn", "Se", "Se", "Se", "Zn", "Zn", "Zn", "Se", "Se", "Se", "Zn", "Zn", "Zn", "Se", "Se", "Se", "Zn", "Zn", "Zn", "Zn", "Zn", "Zn", "Se", "Se", "Se", "Se", "Zn", "Zn", "Se", "Se", "Ag", "Ag", "Ag", "Ag", "Ag", "Ag", "Ag", "Ag", "Ag", "Ag", "Ag", "Ag", "Ag", "Ag", "Ag", "Ag", "Ag", "Ag", "Ag", "Ag", "Ag", "Ag", "Ag", "Ag", "Ag", "Ag", "Ag", "Ag", "Ag", "Ag", "Ag", "Ag", "Ag", "Ag", "Ag", "Ag", "Ag", "Ag"], "cartesian_positions_angstrom": [[-4.434, 10.352, -15.825], [0.912, 3.697, -15.817], [-5.782, 5.611, -15.804], [-3.061, 6.545, -15.76], [-0.407, 7.418, -15.687], [-1.757, 2.651, -15.675], [-5.103, 7.971, -14.399], [-3.764, 4.162, -14.369], [-1.081, 5.064, -14.291], [0.236, 1.427, -14.179], [-2.46, 8.932, -14.242], [1.672, 5.905, -14.021], [-3.115, 6.579, -12.815], [-5.82, 5.777, -12.814], [-0.483, 7.406, -12.794], [-1.815, 2.69, -12.571], [-4.242, 10.288, -12.395], [0.168, 4.362, -12.019], [-6.005, 8.423, -11.993], [-4.029, 4.196, -11.715], [-1.994, 7.13, -10.133], [2.001, 7.126, -10.095], [-4.079, 11.332, -10.087], [-6.012, 7.071, -9.933], [0.0, 5.722, -9.945], [-3.925, 5.74, -9.777], [-1.983, 2.787, -8.063], [-2.015, 8.478, -8.065], [-6.018, 8.551, -7.973], [-3.999, 9.927, -8.059], [-0.015, 4.254, -7.998], [-3.999, 4.195, -7.935], [-2.004, 7.084, -6.011], [-6.011, 7.084, -6.011], [-2.004, 1.417, -6.011], [-4.007, 5.667, -6.011], [-8.014, 5.667, -6.011], [0.0, 5.667, -6.011], [-4.007, 4.25, -4.007], [-4.007, 9.918, -4.007], [0.0, 4.25, -4.007], [-2.004, 8.501, -4.007], [-6.011, 8.501, -4.007], [-2.004, 2.834, -4.007], [-2.004, 7.084, -2.004], [-6.011, 7.084, -2.004], [-2.004, 1.417, -2.004], [-4.007, 5.667, -2.004], [-8.014, 5.667, -2.004], [0.0, 5.667, -2.004], [-4.007, 4.25, 0.0], [-4.007, 9.918, 0.0], [0.0, 4.25, 0.0], [-2.004, 8.501, 0.0], [-6.011, 8.501, 0.0], [-2.004, 2.834, 0.0], [-2.004, 7.084, 2.004], [-6.011, 7.084, 2.004], [-2.004, 1.417, 2.004], [-4.007, 5.667, 2.004], [-8.014, 5.667, 2.004], [0.0, 5.667, 2.004], [-4.007, 4.25, 4.007], [-4.007, 9.918, 4.007], [0.0, 4.25, 4.007], [-2.004, 8.501, 4.007], [-6.011, 8.501, 4.007], [-2.004, 2.834, 4.007], [-2.004, 7.084, 6.011], [-6.011, 7.084, 6.011], [-2.004, 1.417, 6.011], [-4.007, 5.667, 6.011], [-8.014, 5.667, 6.011], [0.0, 5.667, 6.011], [-4.009, 4.217, 7.963], [-3.994, 9.927, 8.022], [-0.026, 4.261, 8.032], [-6.026, 8.543, 7.994], [-2.012, 8.492, 8.007], [-1.997, 2.781, 8.076], [-4.069, 5.697, 9.881], [-4.035, 11.414, 9.964], [0.061, 5.64, 10.071], [-6.011, 7.157, 10.033], [-2.029, 7.038, 10.018], [1.999, 7.096, 10.105], [-4.001, 4.048, 11.717], [-2.168, 8.692, 11.791], [-5.945, 8.66, 11.995], [-4.034, 10.196, 12.116], [0.019, 4.292, 12.125], [-2.014, 2.385, 12.689], [-3.696, 6.333, 12.941], [1.023, 5.73, 14.169], [-0.238, 0.826, 14.198], [-1.644, 4.764, 14.311], [-4.33, 3.744, 14.355], [-3.005, 8.53, 14.398], [-5.68, 7.557, 14.414], [-2.275, 2.291, 15.674], [-0.98, 7.08, 15.775], [0.339, 3.295, 15.746], [-3.642, 6.128, 15.826], [-6.328, 5.181, 15.864], [2.98, 4.289, 15.837], [-1.655, 4.679, 17.25], [0.983, 5.671, 17.262], [-4.309, 3.733, 17.255], [-0.32, 0.966, 17.267], [-2.994, 8.505, 17.32], [-5.668, 7.572, 17.308], [-3.658, 6.114, 18.75], [0.328, 3.314, 18.773], [-6.329, 5.201, 18.788], [-0.996, 7.056, 18.79], [-2.334, 2.339, 18.758], [-5.018, 9.95, 18.784], [-4.328, 3.755, 20.237], [-0.338, 0.947, 20.252], [-3.005, 8.504, 20.233], [-1.667, 4.702, 20.263], [0.993, 5.66, 20.293], [-5.675, 7.565, 20.232], [-0.986, 7.083, 21.768], [-5.03, 9.919, 21.77], [-3.658, 6.145, 21.694], [-2.332, 2.328, 21.765], [0.313, 3.271, 21.76], [-6.35, 5.206, 21.724]]}}, {"contact_face": "(111)", "contact_strains_percent": [6.3, -2.4], "area_angstrom2": 90.8, "formula": "Ag74Se52Zn50", "electron_barrier_eV": 0.9, "hole_barrier_eV": 1.39, "interface_energy_J_per_m2": 0.84, "k_mesh": [6, 2, 1], "largest_force_eV_per_angstrom": 0.037, "relaxation_settled": true, "thickest_mixed_layer_angstrom": 0.1, "contact_atoms": 74, "contact_atoms_over_3.6_angstrom_from_the_semiconductors": 50, "structure_from_the_learned_potential": {"lattice_angstrom": [[0.0, 5.667, 0.0], [-16.029, 0.0, 0.0], [6.97, 2.773, 40.484]], "species": ["Ag", "Ag", "Ag", "Ag", "Ag", "Ag", "Ag", "Ag", "Ag", "Ag", "Ag", "Ag", "Ag", "Ag", "Ag", "Ag", "Ag", "Ag", "Ag", "Ag", "Ag", "Ag", "Ag", "Ag", "Se", "Zn", "Ag", "Se", "Se", "Zn", "Zn", "Se", "Se", "Se", "Se", "Se", "Zn", "Zn", "Zn", "Zn", "Zn", "Zn", "Zn", "Zn", "Se", "Se", "Se", "Se", "Se", "Se", "Se", "Se", "Zn", "Zn", "Zn", "Zn", "Se", "Se", "Se", "Se", "Zn", "Zn", "Zn", "Zn", "Se", "Se", "Se", "Se", "Zn", "Zn", "Zn", "Zn", "Se", "Se", "Se", "Se", "Zn", "Zn", "Zn", "Zn", "Se", "Se", "Se", "Se", "Zn", "Zn", "Zn", "Zn", "Se", "Se", "Se", "Se", "Zn", "Zn", "Zn", "Zn", "Se", "Se", "Se", "Se", "Zn", "Zn", "Zn", "Zn", "Se", "Se", "Se", "Se", "Zn", "Zn", "Zn", "Zn", "Zn", "Zn", "Zn", "Zn", "Se", "Se", "Se", "Se", "Se", "Zn", "Zn", "Se", "Se", "Ag", "Zn", "Se", "Ag", "Ag", "Ag", "Ag", "Ag", "Ag", "Ag", "Ag", "Ag", "Ag", "Ag", "Ag", "Ag", "Ag", "Ag", "Ag", "Ag", "Ag", "Ag", "Ag", "Ag", "Ag", "Ag", "Ag", "Ag", "Ag", "Ag", "Ag", "Ag", "Ag", "Ag", "Ag", "Ag", "Ag", "Ag", "Ag", "Ag", "Ag", "Ag", "Ag", "Ag", "Ag", "Ag", "Ag", "Ag", "Ag", "Ag", "Ag"], "cartesian_positions_angstrom": [[-0.341, 3.306, -16.782], [-8.329, 1.876, -16.757], [-5.65, 3.258, -16.758], [-11.032, 3.378, -16.743], [-13.668, 4.78, -16.745], [-2.995, 1.838, -16.726], [-8.326, 4.732, -16.73], [-13.64, 1.916, -16.697], [-2.955, 4.683, -16.727], [-5.612, 0.405, -16.723], [-0.258, 0.469, -16.689], [-10.954, 0.547, -16.66], [-14.667, 3.378, -14.534], [-9.361, 3.238, -14.502], [-6.642, 1.773, -14.482], [-3.983, 3.182, -14.433], [-1.336, 1.882, -14.406], [-12.002, 4.869, -14.444], [-6.595, 4.627, -14.441], [-1.295, 4.732, -14.424], [-3.938, 0.418, -14.34], [-12.013, 1.998, -14.273], [-9.324, 0.486, -14.241], [-14.623, 0.626, -14.199], [-8.226, 4.499, -12.178], [-13.972, 2.609, -12.107], [-5.94, 3.06, -12.066], [-3.807, 4.593, -12.071], [-15.89, 4.306, -12.065], [-1.965, 3.018, -11.959], [-10.062, 2.874, -11.922], [-12.09, 4.202, -11.903], [-6.034, 1.422, -10.055], [-1.982, 1.47, -10.064], [-10.017, 1.4, -10.016], [-14.031, 1.39, -10.01], [-0.0, 5.682, -10.002], [-7.996, 5.681, -9.997], [-12.028, 5.675, -9.944], [-4.026, 5.766, -9.922], [-6.018, 2.805, -8.038], [-10.01, 2.831, -8.003], [-14.033, 2.84, -8.005], [-1.998, 2.84, -8.007], [-8.014, 4.24, -8.029], [-0.006, 4.256, -8.023], [-4.009, 4.242, -8.021], [-12.018, 4.233, -7.99], [-14.025, 1.417, -6.011], [-10.018, 1.417, -6.011], [-6.011, 1.417, -6.011], [-2.004, 1.417, -6.011], [-12.022, 0.0, -6.011], [-8.014, 0.0, -6.011], [-4.007, 0.0, -6.011], [0.0, 0.0, -6.011], [-12.022, 4.25, -4.007], [-8.014, 4.25, -4.007], [-4.007, 4.25, -4.007], [0.0, 4.25, -4.007], [-10.018, 2.834, -4.007], [-6.011, 2.834, -4.007], [-2.004, 2.834, -4.007], [-14.025, 2.834, -4.007], [-10.018, 1.417, -2.004], [-6.011, 1.417, -2.004], [-2.004, 1.417, -2.004], [-14.025, 1.417, -2.004], [-8.014, 0.0, -2.004], [-4.007, 0.0, -2.004], [0.0, 0.0, -2.004], [-12.022, 0.0, -2.004], [-8.014, 4.25, 0.0], [-4.007, 4.25, 0.0], [0.0, 4.25, 0.0], [-12.022, 4.25, 0.0], [-6.011, 2.834, 0.0], [-2.004, 2.834, 0.0], [-14.025, 2.834, 0.0], [-10.018, 2.834, 0.0], [-6.011, 1.417, 2.004], [-2.004, 1.417, 2.004], [-14.025, 1.417, 2.004], [-10.018, 1.417, 2.004], [-4.007, 0.0, 2.004], [0.0, 0.0, 2.004], [-12.022, 0.0, 2.004], [-8.014, 0.0, 2.004], [-4.007, 4.25, 4.007], [0.0, 4.25, 4.007], [-12.022, 4.25, 4.007], [-8.014, 4.25, 4.007], [-2.004, 2.834, 4.007], [-14.025, 2.834, 4.007], [-10.018, 2.834, 4.007], [-6.011, 2.834, 4.007], [-2.004, 1.417, 6.011], [-14.025, 1.417, 6.011], [-10.018, 1.417, 6.011], [-6.011, 1.417, 6.011], [0.0, 0.0, 6.011], [-12.022, 0.0, 6.011], [-8.014, 0.0, 6.011], [-4.007, 0.0, 6.011], [-12.026, 4.232, 7.99], [-4.008, 4.243, 8.023], [-8.01, 4.257, 8.024], [-0.003, 4.237, 8.027], [-6.017, 2.84, 8.008], [-14.032, 2.831, 8.001], [-10.01, 2.841, 8.005], [-1.999, 2.804, 8.039], [-3.991, 5.767, 9.924], [-12.012, 5.673, 9.944], [-0.019, 5.678, 9.994], [-8.011, 5.681, 10.006], [-10.013, 1.388, 10.008], [-14.028, 1.395, 10.009], [-6.036, 1.472, 10.068], [-1.981, 1.421, 10.057], [-11.958, 4.199, 11.9], [-13.984, 2.877, 11.907], [-6.058, 3.016, 11.967], [-4.21, 4.58, 12.066], [-8.163, 4.304, 12.064], [-2.086, 3.04, 12.081], [-10.074, 2.612, 12.098], [-15.824, 4.49, 12.178], [-9.382, 0.56, 14.213], [-14.684, 0.443, 14.228], [-12.026, 1.93, 14.273], [-4.044, 0.385, 14.34], [-6.726, 4.696, 14.432], [-6.674, 1.844, 14.401], [-4.047, 3.15, 14.426], [-12.034, 4.796, 14.458], [-1.41, 4.585, 14.453], [-1.365, 1.733, 14.48], [-14.705, 3.191, 14.484], [-9.396, 3.312, 14.542], [-13.682, 1.771, 16.653], [-10.994, 0.454, 16.684], [-5.699, 0.425, 16.718], [-0.312, 0.351, 16.714], [-3.068, 1.801, 16.724], [-3.034, 4.65, 16.737], [-13.726, 4.634, 16.729], [-8.365, 1.858, 16.746], [-5.721, 3.275, 16.739], [-8.386, 4.72, 16.752], [-11.087, 3.287, 16.764], [-0.378, 3.195, 16.777], [-2.032, 0.424, 19.059], [-2.052, 3.248, 19.083], [-4.719, 1.851, 19.07], [-7.378, 0.433, 19.074], [-4.703, 4.686, 19.074], [-7.373, 3.269, 19.088], [-10.06, 1.829, 19.063], [-12.713, 0.381, 19.033], [-10.048, 4.663, 19.086], [-12.735, 3.207, 19.073], [-15.364, 1.797, 19.052], [-15.396, 4.637, 19.076], [-3.042, 1.863, 21.42], [-3.042, 4.694, 21.423], [-5.68, 3.278, 21.439], [-8.385, 1.84, 21.404], [-5.719, 0.438, 21.407], [-8.36, 4.666, 21.434], [-11.032, 3.229, 21.43], [-13.704, 1.792, 21.406], [-11.074, 0.389, 21.394], [-13.718, 4.625, 21.406], [-0.347, 3.232, 21.412], [-0.37, 0.404, 21.402]]}, "structure_relaxed_in_r2scan": {"lattice_angstrom": [[0.0, 5.667, 0.0], [-16.029, 0.0, 0.0], [7.029, 2.776, 40.383]], "species": ["Ag", "Ag", "Ag", "Ag", "Ag", "Ag", "Ag", "Ag", "Ag", "Ag", "Ag", "Ag", "Ag", "Ag", "Ag", "Ag", "Ag", "Ag", "Ag", "Ag", "Ag", "Ag", "Ag", "Ag", "Se", "Zn", "Ag", "Se", "Se", "Zn", "Zn", "Se", "Se", "Se", "Se", "Se", "Zn", "Zn", "Zn", "Zn", "Zn", "Zn", "Zn", "Zn", "Se", "Se", "Se", "Se", "Se", "Se", "Se", "Se", "Zn", "Zn", "Zn", "Zn", "Se", "Se", "Se", "Se", "Zn", "Zn", "Zn", "Zn", "Se", "Se", "Se", "Se", "Zn", "Zn", "Zn", "Zn", "Se", "Se", "Se", "Se", "Zn", "Zn", "Zn", "Zn", "Se", "Se", "Se", "Se", "Zn", "Zn", "Zn", "Zn", "Se", "Se", "Se", "Se", "Zn", "Zn", "Zn", "Zn", "Se", "Se", "Se", "Se", "Zn", "Zn", "Zn", "Zn", "Se", "Se", "Se", "Se", "Zn", "Zn", "Zn", "Zn", "Zn", "Zn", "Zn", "Zn", "Se", "Se", "Se", "Se", "Se", "Zn", "Zn", "Se", "Se", "Ag", "Zn", "Se", "Ag", "Ag", "Ag", "Ag", "Ag", "Ag", "Ag", "Ag", "Ag", "Ag", "Ag", "Ag", "Ag", "Ag", "Ag", "Ag", "Ag", "Ag", "Ag", "Ag", "Ag", "Ag", "Ag", "Ag", "Ag", "Ag", "Ag", "Ag", "Ag", "Ag", "Ag", "Ag", "Ag", "Ag", "Ag", "Ag", "Ag", "Ag", "Ag", "Ag", "Ag", "Ag", "Ag", "Ag", "Ag", "Ag", "Ag", "Ag"], "cartesian_positions_angstrom": [[-0.367, 3.303, -16.753], [-8.347, 1.862, -16.736], [-5.663, 3.239, -16.735], [-11.056, 3.38, -16.72], [-13.685, 4.783, -16.73], [-3.006, 1.82, -16.708], [-8.346, 4.722, -16.699], [-13.645, 1.916, -16.687], [-2.985, 4.669, -16.692], [-5.623, 0.398, -16.707], [-0.274, 0.465, -16.669], [-10.966, 0.543, -16.648], [-14.668, 3.378, -14.533], [-9.371, 3.222, -14.502], [-6.65, 1.762, -14.486], [-3.992, 3.162, -14.42], [-1.342, 1.885, -14.416], [-12.013, 4.853, -14.432], [-6.612, 4.616, -14.455], [-1.287, 4.736, -14.418], [-3.944, 0.399, -14.334], [-12.004, 1.977, -14.275], [-9.323, 0.466, -14.249], [-14.618, 0.618, -14.24], [-8.209, 4.489, -12.156], [-13.938, 2.614, -12.128], [-5.935, 3.067, -12.096], [-3.79, 4.575, -12.054], [-15.874, 4.291, -12.037], [-1.939, 3.036, -11.964], [-10.051, 2.861, -11.949], [-12.067, 4.201, -11.887], [-6.022, 1.436, -10.056], [-1.972, 1.477, -10.07], [-10.013, 1.41, -10.01], [-14.021, 1.399, -10.015], [0.006, 5.685, -10.016], [-7.99, 5.686, -10.01], [-12.02, 5.675, -9.957], [-4.015, 5.77, -9.93], [-6.015, 2.809, -8.047], [-10.006, 2.84, -8.014], [-14.029, 2.844, -8.02], [-1.993, 2.844, -8.022], [-8.008, 4.249, -8.021], [0.001, 4.263, -8.017], [-4.004, 4.248, -8.013], [-12.017, 4.239, -7.983], [-14.025, 1.417, -6.011], [-10.018, 1.417, -6.011], [-6.011, 1.417, -6.011], [-2.004, 1.417, -6.011], [-12.022, 0.0, -6.011], [-8.014, 0.0, -6.011], [-4.007, 0.0, -6.011], [0.0, 0.0, -6.011], [-12.022, 4.25, -4.007], [-8.014, 4.25, -4.007], [-4.007, 4.25, -4.007], [0.0, 4.25, -4.007], [-10.018, 2.834, -4.007], [-6.011, 2.834, -4.007], [-2.004, 2.834, -4.007], [-14.025, 2.834, -4.007], [-10.018, 1.417, -2.004], [-6.011, 1.417, -2.004], [-2.004, 1.417, -2.004], [-14.025, 1.417, -2.004], [-8.014, 0.0, -2.004], [-4.007, 0.0, -2.004], [0.0, 0.0, -2.004], [-12.022, 0.0, -2.004], [-8.014, 4.25, 0.0], [-4.007, 4.25, 0.0], [0.0, 4.25, 0.0], [-12.022, 4.25, 0.0], [-6.011, 2.834, 0.0], [-2.004, 2.834, 0.0], [-14.025, 2.834, 0.0], [-10.018, 2.834, 0.0], [-6.011, 1.417, 2.004], [-2.004, 1.417, 2.004], [-14.025, 1.417, 2.004], [-10.018, 1.417, 2.004], [-4.007, 0.0, 2.004], [0.0, 0.0, 2.004], [-12.022, 0.0, 2.004], [-8.014, 0.0, 2.004], [-4.007, 4.25, 4.007], [0.0, 4.25, 4.007], [-12.022, 4.25, 4.007], [-8.014, 4.25, 4.007], [-2.004, 2.834, 4.007], [-14.025, 2.834, 4.007], [-10.018, 2.834, 4.007], [-6.011, 2.834, 4.007], [-2.004, 1.417, 6.011], [-14.025, 1.417, 6.011], [-10.018, 1.417, 6.011], [-6.011, 1.417, 6.011], [0.0, 0.0, 6.011], [-12.022, 0.0, 6.011], [-8.014, 0.0, 6.011], [-4.007, 0.0, 6.011], [-12.026, 4.239, 7.984], [-4.011, 4.25, 8.017], [-8.014, 4.264, 8.019], [-0.008, 4.247, 8.022], [-6.02, 2.844, 8.024], [-14.038, 2.84, 8.013], [-10.013, 2.845, 8.02], [-2.002, 2.808, 8.05], [-4.001, 5.767, 9.94], [-12.021, 5.674, 9.959], [-0.027, 5.682, 10.012], [-8.019, 5.684, 10.02], [-10.022, 1.4, 10.014], [-14.032, 1.404, 10.005], [-6.043, 1.48, 10.078], [-1.993, 1.434, 10.06], [-11.981, 4.205, 11.892], [-13.989, 2.863, 11.933], [-6.084, 3.038, 11.977], [-4.221, 4.566, 12.062], [-8.176, 4.303, 12.049], [-2.079, 3.049, 12.117], [-10.106, 2.624, 12.122], [-15.83, 4.484, 12.163], [-9.363, 0.547, 14.252], [-14.664, 0.426, 14.255], [-12.011, 1.92, 14.29], [-4.026, 0.362, 14.359], [-6.707, 4.689, 14.442], [-6.656, 1.84, 14.422], [-4.023, 3.129, 14.43], [-12.008, 4.793, 14.458], [-1.379, 4.578, 14.473], [-1.357, 1.722, 14.497], [-14.692, 3.173, 14.489], [-9.39, 3.307, 14.548], [-13.681, 1.766, 16.664], [-10.994, 0.454, 16.691], [-5.694, 0.428, 16.72], [-0.298, 0.346, 16.712], [-3.048, 1.792, 16.726], [-3.034, 4.642, 16.724], [-13.726, 4.629, 16.715], [-8.349, 1.865, 16.746], [-5.713, 3.275, 16.732], [-8.38, 4.73, 16.732], [-11.088, 3.294, 16.758], [-0.37, 3.192, 16.769], [-2.039, 0.427, 19.043], [-2.061, 3.252, 19.063], [-4.723, 1.853, 19.048], [-7.386, 0.431, 19.056], [-4.714, 4.689, 19.044], [-7.381, 3.269, 19.062], [-10.084, 1.826, 19.042], [-12.725, 0.383, 19.012], [-10.044, 4.662, 19.061], [-12.747, 3.199, 19.044], [-15.393, 1.797, 19.038], [-15.394, 4.636, 19.055], [-3.013, 1.864, 21.372], [-3.032, 4.698, 21.367], [-5.66, 3.282, 21.379], [-8.361, 1.838, 21.352], [-5.696, 0.435, 21.358], [-8.35, 4.661, 21.385], [-11.021, 3.221, 21.374], [-13.69, 1.786, 21.356], [-11.061, 0.383, 21.348], [-13.694, 4.62, 21.352], [-0.329, 3.233, 21.359], [-0.349, 0.397, 21.355]]}}], "notes_on_the_results": {"notes": ["in cells 1, 2 and 3 the two interfaces together are rich in the semiconductor's anions, as the search could choose among a face's endings and add atoms; a real contact with fewer to draw on could have another barrier", "the chemical potentials given are in the middle of the range that the two crystals allow; the search could add or remove atoms at those, as if from a reservoir, and the interface energy includes what that gained; had the two crystals been their only source, with pure elements left over, the same cells would give about 1.2 J/m², or less if those elements reacted in turn", "the calculated gap is 0.2 to 0.4 eV narrower than the measured one"]}, "run_times": ["structure search with the learned potential PET-MAD, 4 runs (92 to 176 atoms): 283 to 571 s each on 16 vCPUs (AMD EPYC, Intel Xeon).", "r²SCAN relaxation in our DFT code, 3 runs (92 to 134 atoms): 75 to 198 s each on 16 vCPUs (AMD EPYC, Intel Xeon).", "r²SCAN single point in our DFT code (92 atoms): 428 s on 16 vCPUs (AMD EPYC).", "r²SCAN single point in our DFT code, 2 runs (129 to 134 atoms): 232 to 322 s each on 16 vCPUs (AMD EPYC, Intel Xeon).", "r²SCAN relaxation in our DFT code (176 atoms): 227 s on 60 vCPUs (AMD EPYC).", "r²SCAN single point in our DFT code (176 atoms): 164 s on 60 vCPUs (Intel Xeon)."]}